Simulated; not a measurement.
{"formula": "CaV2O6", "space_group": "C2/c", "property": "band gap under pressure", "method": {"name": "r²SCAN, from cells of slightly less and more volume with the shape and atoms relaxed, at 0 K", "program": "dft", "known_error": "In our tests of r²SCAN on nine mostly stiff crystals without moments, the gap's dE/d ln V was on average 1.0 eV from the measured one and its dE/dP 7 meV per GPa, though a soft crystal's error per GPa can be many times that."}, "notes": ["The remaining notes are on the crystal's structure and ground state.", "In our tests on thirteen oxides of pentavalent V, the gap in r²SCAN was from 13% narrower than the measured one to 30% wider, and more often wider."], "caution": "Some of these results are doubtful; see the notes after them.", "structure": {"cell": {"a": 10.572, "b": 9.799, "c": 5.902, "beta": 109.81}, "sites": [["Ca", "4e", 0, 0.1074, 0.25], ["V", "8f", 0.2011, 0.4204, 0.2384], ["O", "8f", 0.1311, 0.0672, 0.6533], ["O", "8f", 0.1397, 0.4968, 0.4537], ["O", "8f", 0.1551, 0.2601, 0.2099]], "relaxed_in": "r²SCAN", "starting_structure": "a calculated one from the Alexandria database"}, "values": {"gap_slope_with_pressure_meV_per_GPa": null, "gap_slope_with_log_volume_eV": null, "least_direct_gap_slope_with_log_volume_eV": -0.08, "hydrostatic_bulk_modulus_GPa": 37.1}, "measured": ["Measured on CaV2O6 (C2/m): bulk modulus 49.1 GPa (powder, high-pressure synchrotron X-ray diffraction)."], "ground_state": {"method": "r²SCAN", "program": "dft", "energy_above_hull_meV_per_atom": 7, "band_gap_eV": 3.52, "magnetic_order": "none"}, "notes_on_the_results": {"notes": ["With 2% less and more volume (steps of 0.02 in ln V), and the shape and atoms relaxed, the pressure changes by +0.74 and −0.74 GPa, which is a bulk modulus of 37.1 GPa. Each 1% of volume changes a by 0.18%, b by 0.52% and c by 0.23%, and the angles too.", "The r²SCAN gap changes by −9 meV when squeezed and by 0 meV when stretched. Those make no single slope. The squeezed side alone gives a dE/d ln V of 0.44 eV and the stretched side 0.02, and neither counts as a result.", "The least direct gap changes by +1 meV when squeezed and by −2 meV when stretched, so its dE/d ln V is −0.08 eV and its dE/dP is 2.1 meV per GPa.", "A slope of under 1 eV in the volume is within the method's error, so even its sign is unsure.", "The remaining notes are on the crystal's structure and ground state.", "The crystal lies 7 meV per atom above another structure of this formula, one from the Materials Project in space group C2/m."]}, "run_times": {"this_property": ["r²SCAN relaxation in a fixed cell, 9 runs (18 atoms, 144 k-points): from 11 s (2 steps) to 29 s (5 steps) on 16 vCPUs (AMD EPYC), summing to 2.7 min.", "r²SCAN single point with band energies, 3 runs (18 atoms, 36 k-points, bands at 62 k-points): 8 to 11 s each on 16 vCPUs (AMD EPYC), summing to 29 s.", "Together these used 51 vCPU-minutes."]}}